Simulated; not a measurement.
{"formula": "LaNi4Ga", "space_group": "Cmmm", "property": "optical response and colour of a metal", "method": {"name": "r²SCAN", "program": "dft", "known_error": "In our tests on 21 metals, its reflectance near 633 nm missed the measured one by 4 percentage points in the median, but by 19 to 28 in copper, TiN and AuAl₂, and in an earlier test by 38 in VN."}, "notes": ["The spectrum is that of independent particles, without local fields or spin–orbit coupling. The free electrons' damping isn't calculated, but taken as 0.1 eV. The transitions between bands are smeared by 0.1 eV, and their lifetimes, which would smooth peaks and dips, are left out.", "A reflectance is a flat surface's at normal incidence, and the colour is that of its mirror reflection in daylight. They and ε are means over polarisations. The film is free-standing and has that mean ε, and the sunlight is AM1.5G. The sphere is far smaller than the wavelength, and a value for a range is a mean over photon energy.", "r²SCAN misplaces the f levels of La, so the transitions from or to them are unreliable.", "The lowest plasmon is taken as the first energy at which ε₁ rises through zero with an ε₂ under 2, or under 5 if that zero is sharp. The strongest peak of energy loss can lie far higher. Over 8 eV ε₁ often grazes zero, so the plasmon can be many eV wide, and another zero could have counted. Its energy hasn't been tested against measurement."], "caution": "The crystal's structure or ground state is in some doubt; see the notes after the results.", "structure": {"cell": {"a": 5.12, "b": 8.486, "c": 4.022}, "sites": [["La", "2a", 0, 0, 0], ["Ni", "4f", 0.25, 0.25, 0.5], ["Ni", "4i", 0, 0.3296, 0], ["Ga", "2c", 0.5, 0, 0.5]], "relaxed_in": "r²SCAN", "starting_structure": "a guess, made by putting other elements into another crystal's structure, and relaxing or resizing it with learned potentials"}, "values": {"unscreened_plasma_energy_of_free_electrons_eV": 3.31, "least_unscreened_plasma_energy_over_polarisations_eV": 3.02, "polarisation_of_plasmon_and_onset": "along b", "lowest_plasmon_eV": 14.03, "interband_onset_eV": null, "reflectance_percent": {"450 nm": 53, "550 nm": 61, "633 nm": 62, "650 nm": 63}, "permittivity_at_633_nm": {"ε1": -7.2, "ε2": 20}, "interband_ε2": {"0.5 eV": 120, "0.75 eV": 65, "1 eV": 52, "1.25 eV": 39, "1.5 eV": 29, "2 eV": 19, "3 eV": 11, "5 eV": 7.0}, "plasmonic_quality_−ε1/ε2_at_633_nm": 0.36, "colour_CIELAB": {"L*": 82, "a*": -2, "b*": 6, "C*": 6}, "sunlight_absorbed_by_an_opaque_piece_percent": 35, "daylight_through_a_10_nm_film_percent": 24, "width_of_hyperbolic_range_eV": 0.0, "absorption_of_a_small_sphere_in_water_um2_per_um3": {"400 to 700 nm": 19, "700 to 1350 nm": 4.1}, "mean_interband_ε2_from_800_to_2500_nm": 55}, "ground_state": {"method": "r²SCAN", "program": "dft", "energy_above_hull_meV_per_atom": 0, "magnetic_order": "none"}, "notes_on_the_results": {"notes": ["The free electrons' plasma energy is 3.31 eV (3.0 along a, 3.6 along b and 3.3 along c). The plasmon is given for light polarised along b, where the crystal conducts best. That polarisation's ε₁ first rises through zero at 0.30 eV, but with an ε₂ of 190 that is too damped to count as a plasmon. The lowest zero that is sharp, or has little loss, is the plasmon at 14.03 eV.", "For light polarised along b, the ε₂ of the transitions between bands is already over 1 at 0.3 eV, the lowest energy that is looked at, so no onset is given. A clear window, in which it stays under 1 just above the plasmon, is looked for only where the plasmon lies under 5 eV.", "At 633 nm, depending on the polarisation, it reflects 65% along a, 61% along b and 61% along c, a contrast of 4 points.", "The absorption of a small sphere of it in water has no strong, clear peak between 0.5 and 5 eV, but rises to 69 μm² per μm³ by 5 eV. The sphere's plasmon needs ε₁ near −3.5 and a small ε₂.", "From 6.77 eV to 8 eV, the highest that is looked at, ε₁ is negative for one polarisation and positive for another, and that is the widest of several such stretches. But to count as hyperbolic it has to be larger in size than ε₂ in both, and no such range is 0.05 eV wide. Within that stretch it comes nearest at 7.84 eV, where ε is −1.2 + 4.6i along a, −1.6 + 3.0i along b and 0.76 + 3.5i along c.", "The remaining notes are on the crystal's structure and ground state.", "Learned potentials relaxed some other structures of this formula and put them higher, and DFT didn't calculate them, so one may still be lower."]}, "run_times": {"this_property": ["r²SCAN single point with independent-particle optics (6 atoms, 756 k-points, 110 bands, k·p interpolation between the k-points): 1.8 min on 4 vCPUs (AMD EPYC)."]}}